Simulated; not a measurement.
{"formula": "Ba2RuH6", "space_group": "Fm-3m", "property": "band gap under pressure", "method": {"name": "r²SCAN, from cells of slightly less and more volume with the shape and atoms relaxed, at 0 K", "program": "dft", "known_error": "In our tests of r²SCAN on nine mostly stiff crystals without moments, the gap's dE/d ln V was on average 1.0 eV from the measured one and its dE/dP 7 meV per GPa, though a soft crystal's error per GPa can be many times that."}, "notes": ["The remaining notes are on the crystal's structure and ground state.", "The gap in r²SCAN is typically 20 to 30% too narrow, by our tests."], "caution": "Some of these results are doubtful; see the notes after them.", "structure": {"cell": {"a": 8.031}, "sites": [["Ba", "8c", 0.25, 0.25, 0.25], ["Ru", "4a", 0, 0, 0], ["H", "24e", 0.2151, 0, 0]], "relaxed_in": "r²SCAN", "starting_structure": "a calculated one from the Materials Project"}, "values": {"gap_slope_with_pressure_meV_per_GPa": 16.1, "gap_slope_with_log_volume_eV": -0.72, "least_direct_gap_slope_with_log_volume_eV": -1.53, "hydrostatic_bulk_modulus_GPa": 44.6}, "ground_state": {"method": "r²SCAN", "program": "dft", "energy_above_hull_meV_per_atom": 0, "band_gap_eV": 2.15, "magnetic_order": "none"}, "notes_on_the_results": {"notes": ["With 2% less and more volume (steps of 0.02 in ln V), and the shape and atoms relaxed, the pressure changes by +0.92 and −0.86 GPa, which is a bulk modulus of 44.6 GPa.", "The r²SCAN gap changes by +14 meV when squeezed and by −15 meV when stretched, so dE/d ln V is −0.72 eV and dE/dP is 16.1 meV per GPa.", "The least direct gap changes by +30 meV when squeezed and by −31 meV when stretched, so its dE/d ln V is −1.53 eV and its dE/dP is 34.3 meV per GPa.", "A slope of under 1 eV in the volume is within the method's error, so even its sign is unsure."]}, "run_times": {"this_property": ["r²SCAN relaxation in a fixed cell, 3 runs (9 atoms, 7×7×7 k-mesh): from 7 s (1 step) to 11 s (3 steps) on 4 vCPUs (AMD EPYC), summing to 29 s.", "r²SCAN single point with band energies, 3 runs (9 atoms, 4×4×4 k-mesh, bands at 23 k-points): 6 s each on 4 vCPUs (AMD EPYC), summing to 18 s.", "Together these used 3.1 vCPU-minutes."]}}